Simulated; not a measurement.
{"material": "amorphous B₀.₉Al₀.₁O₁.₅ on 4H-SiC", "family": "amorphous insulators on GaN and silicon carbide", "design": {"channel": "4H-SiC", "host": "B", "guest": "Al", "share": 0.1, "nitrogen": 0}, "what": "one periodic stack of amorphous B₀.₉Al₀.₁O₁.₅ and 4H-SiC(0001), with two interfaces", "formula": "Al5B45C120H24O87Si120", "method": "Quenched from the melt with the learned potential PET-MAD, and partly relaxed in r²SCAN with the channel's inner planes held. The barriers use this stack's line-up, HSE06 edges for the channel, and dielectric-dependent PBE0 edges for the vibrating glass. The channel is two mirrored halves, whose backs are capped with hydrogen and face each other across a gap.", "check_against_measurements": {"summary": "Barriers for holes were compared with 18 photoemission values from three groups, mostly of simple oxides on GaN. A change of insulator within one group's values was 0.63 eV off, against 1.03 eV for predicting no change, but among the metal oxides alone it was hardly better than predicting no change. Barriers for electrons failed the same check (1.6 eV off, no better than no change), and oxynitrides, the interface's own dipole and the other properties are unchecked.", "properties": {"barrier for holes": {"bar": "missed, with an error in a change of 0.63 eV, where 0.5 was allowed and predicting no change gives 1.03", "least_change_taken_as_resolved": "0.65 eV"}}, "failed": {"barrier for electrons": "an error in a change of 1.63 eV, against a bar of 0.50 and 1.60 for predicting no change"}}, "known_limit": "Against 12 measured cases on GaN and SiC, ten of this method's conduction edges were within about 0.8 eV, as often high as low. MgO's was about 3 eV too low, and that of an oxide of Al and Ti 1.5 eV too high. So a change in the barrier for electrons between insulators was no better than predicting none.", "caveats": ["By our own rule, a cell is partly crystallised if its cations' strongest Bragg peak is over half a perfect crystal's. Glassy ones have 0.15 to 0.4 of it, and some lie between.", "The hybrid's gaps of these glasses can miss those of real films by about 2 eV either way. Silica's is 9.9 eV against a measured 8.9 (Afanas'ev and Stesmans, 2000), and MgO's barriers on GaN are 2.3 eV for holes and 0.1 for electrons, against a measured 1.2 and 2.8 (Supardan and colleagues, 2019)."], "quench_ps": 13.8, "partly_crystallised": false, "strongest_bragg_peak_of_the_cations": 0.144, "barriers_ev": {"electrons": 2.695, "holes": 4.199}, "r2scan_gap_at_one_k_point_ev": 2.494, "largest_force_left_ev_angstrom": 0.392, "structure_from_learned_potential": {"lattice_angstrom": [[9.228, 5.328, 0.0], [-9.228, 5.328, 0.0], [0.0, 0.0, 48.745]], "sites_fractional": [["Si", 0.996, 0.5024, 0.5613], ["Si", 0.1623, 0.839, 0.5616], ["Si", 0.9987, 0.9986, 0.5612], ["Si", 0.1646, 0.3346, 0.5629], ["Si", 0.3357, 0.6699, 0.5612], ["Si", 0.3347, 0.1648, 0.5614], ["Si", 0.4995, 0.497, 0.5621], ["Si", 0.6586, 0.8323, 0.5631], ["Si", 0.4946, 0.0021, 0.5608], ["Si", 0.6622, 0.3379, 0.562], ["Si", 0.8352, 0.6646, 0.5619], ["Si", 0.833, 0.1708, 0.5638], ["C", 0.1662, 0.6703, 0.5503], ["C", 0.3291, 0.9991, 0.5477], ["C", 0.1668, 0.1679, 0.55], ["C", 0.3333, 0.5003, 0.5498], ["C", 0.499, 0.8373, 0.5483], ["C", 0.4967, 0.3323, 0.5482], ["C", 0.6668, 0.6677, 0.5507], ["C", 0.8302, 0.0007, 0.5511], ["C", 0.6656, 0.1701, 0.5504], ["C", 0.8299, 0.4988, 0.5481], ["C", 0.996, 0.8323, 0.548], ["C", 0.9989, 0.3357, 0.5497], ["Si", 0.1668, 0.6677, 0.5108], ["Si", 0.3323, 0.9995, 0.5098], ["Si", 0.1671, 0.1672, 0.5108], ["Si", 0.3333, 0.4996, 0.5108], ["Si", 0.5, 0.8342, 0.5101], ["Si", 0.4993, 0.333, 0.5101], ["Si", 0.6669, 0.6671, 0.5111], ["Si", 0.8323, 1.0, 0.5112], ["Si", 0.6669, 0.1677, 0.511], ["Si", 0.8324, 0.4995, 0.51], ["Si", 0.9992, 0.8328, 0.51], ["Si", 0.9996, 0.3335, 0.5108], ["C", 0.1667, 0.5, 0.4977], ["C", 0.3333, 0.8333, 0.4977], ["C", 0.1667, 1.0, 0.4977], ["C", 0.3333, 0.3333, 0.4977], ["C", 0.5, 0.6667, 0.4977], ["C", 0.5, 0.1667, 0.4977], ["C", 0.6667, 0.5, 0.4977], ["C", 0.8333, 0.8333, 0.4977], ["C", 0.6667, 1.0, 0.4977], ["C", 0.8333, 0.3333, 0.4977], ["C", 0.0, 0.6667, 0.4977], ["C", 0.0, 0.1667, 0.4977], ["Si", 0.1667, 0.5, 0.4589], ["Si", 0.3333, 0.8333, 0.4589], ["Si", 0.1667, 1.0, 0.4589], ["Si", 0.3333, 0.3333, 0.4589], ["Si", 0.5, 0.6667, 0.4589], ["Si", 0.5, 0.1667, 0.4589], ["Si", 0.6667, 0.5, 0.4589], ["Si", 0.8333, 0.8333, 0.4589], ["Si", 0.6667, 1.0, 0.4589], ["Si", 0.8333, 0.3333, 0.4589], ["Si", 0.0, 0.6667, 0.4589], ["Si", 0.0, 0.1667, 0.4589], ["C", 0.1667, 0.6667, 0.4459], ["C", 0.3333, 0.0, 0.4459], ["C", 0.1667, 0.1667, 0.4459], ["C", 0.3333, 0.5, 0.4459], ["C", 0.5, 0.8333, 0.4459], ["C", 0.5, 0.3333, 0.4459], ["C", 0.6667, 0.6667, 0.4459], ["C", 0.8333, 0.0, 0.4459], ["C", 0.6667, 0.1667, 0.4459], ["C", 0.8333, 0.5, 0.4459], ["C", 0.0, 0.8333, 0.4459], ["C", 0.0, 0.3333, 0.4459], ["Si", 0.1667, 0.6667, 0.4072], ["Si", 0.3333, 0.0, 0.4072], ["Si", 0.1667, 0.1667, 0.4072], ["Si", 0.3333, 0.5, 0.4072], ["Si", 0.5, 0.8333, 0.4072], ["Si", 0.5, 0.3333, 0.4072], ["Si", 0.6667, 0.6667, 0.4072], ["Si", 0.8333, 0.0, 0.4072], ["Si", 0.6667, 0.1667, 0.4072], ["Si", 0.8333, 0.5, 0.4072], ["Si", 0.0, 0.8333, 0.4072], ["Si", 0.0, 0.3333, 0.4072], ["C", 1.0, 0.5, 0.3944], ["C", 0.1667, 0.8333, 0.3944], ["C", 0.0, 0.0, 0.3944], ["C", 0.1667, 0.3333, 0.3944], ["C", 0.3333, 0.6667, 0.3944], ["C", 0.3333, 0.1667, 0.3944], ["C", 0.5, 0.5, 0.3944], ["C", 0.6667, 0.8333, 0.3944], ["C", 0.5, 1.0, 0.3944], ["C", 0.6667, 0.3333, 0.3944], ["C", 0.8333, 0.6667, 0.3944], ["C", 0.8333, 0.1667, 0.3944], ["Si", 1.0, 0.5, 0.3556], ["Si", 0.1667, 0.8333, 0.3556], ["Si", 0.0, 0.0, 0.3556], ["Si", 0.1667, 0.3333, 0.3556], ["Si", 0.3333, 0.6667, 0.3556], ["Si", 0.3333, 0.1667, 0.3556], ["Si", 0.5, 0.5, 0.3556], ["Si", 0.6667, 0.8333, 0.3556], ["Si", 0.5, 1.0, 0.3556], ["Si", 0.6667, 0.3333, 0.3556], ["Si", 0.8333, 0.6667, 0.3556], ["Si", 0.8333, 0.1667, 0.3556], ["C", 0.1667, 0.6667, 0.3426], ["C", 0.3333, 0.0, 0.3426], ["C", 0.1667, 0.1667, 0.3426], ["C", 0.3333, 0.5, 0.3426], ["C", 0.5, 0.8333, 0.3426], ["C", 0.5, 0.3333, 0.3426], ["C", 0.6667, 0.6667, 0.3426], ["C", 0.8333, 0.0, 0.3426], ["C", 0.6667, 0.1667, 0.3426], ["C", 0.8333, 0.5, 0.3426], ["C", 0.0, 0.8333, 0.3426], ["C", 0.0, 0.3333, 0.3426], ["H", 0.1667, 0.6667, 0.3207], ["H", 0.3333, 0.0, 0.3207], ["H", 0.1667, 0.1667, 0.3207], ["H", 0.3333, 0.5, 0.3207], ["H", 0.5, 0.8333, 0.3207], ["H", 0.5, 0.3333, 0.3207], ["H", 0.6667, 0.6667, 0.3207], ["H", 0.8333, 0.0, 0.3207], ["H", 0.6667, 0.1667, 0.3207], ["H", 0.8333, 0.5, 0.3207], ["H", 0.0, 0.8333, 0.3207], ["H", 0.0, 0.3333, 0.3207], ["Si", 0.996, 0.4955, 0.0001], ["Si", 0.1667, 0.8355, 0.9976], ["Si", 0.0005, 0.0022, 0.999], ["Si", 0.1634, 0.3368, 0.0028], ["Si", 0.3301, 0.6579, 0.999], ["Si", 0.3373, 0.1817, 0.998], ["Si", 0.504, 0.5024, 0.0026], ["Si", 0.6646, 0.8372, 0.0004], ["Si", 0.5024, 0.9991, 0.9992], ["Si", 0.6707, 0.3438, 0.9989], ["Si", 0.8341, 0.666, 0.9999], ["Si", 0.8359, 0.1732, 0.0006], ["C", 0.1661, 0.6664, 0.011], ["C", 0.335, 0.0067, 0.0097], ["C", 0.1668, 0.1688, 0.0125], ["C", 0.3349, 0.4996, 0.0144], ["C", 0.4945, 0.8297, 0.0129], ["C", 0.5033, 0.3357, 0.0137], ["C", 0.6697, 0.6719, 0.0128], ["C", 0.8335, 0.0033, 0.0124], ["C", 0.666, 0.171, 0.0117], ["C", 0.8349, 0.5025, 0.0137], ["C", 0.0004, 0.8345, 0.0118], ["C", 0.9984, 0.3346, 0.0151], ["Si", 0.1667, 0.6668, 0.0508], ["Si", 0.3336, 0.0016, 0.0504], ["Si", 0.1668, 0.1666, 0.0514], ["Si", 0.3337, 0.5004, 0.0524], ["Si", 0.4984, 0.8321, 0.0515], ["Si", 0.5004, 0.3328, 0.0519], ["Si", 0.6675, 0.6679, 0.0517], ["Si", 0.8337, 0.0008, 0.0514], ["Si", 0.6664, 0.1678, 0.051], ["Si", 0.8336, 0.5002, 0.0518], ["Si", 0.0002, 0.8333, 0.051], ["Si", 0.9994, 0.3335, 0.0526], ["C", 0.1667, 0.5, 0.0645], ["C", 0.3333, 0.8333, 0.0645], ["C", 0.1667, 1.0, 0.0645], ["C", 0.3333, 0.3333, 0.0645], ["C", 0.5, 0.6667, 0.0645], ["C", 0.5, 0.1667, 0.0645], ["C", 0.6667, 0.5, 0.0645], ["C", 0.8333, 0.8333, 0.0645], ["C", 0.6667, 1.0, 0.0645], ["C", 0.8333, 0.3333, 0.0645], ["C", 0.0, 0.6667, 0.0645], ["C", 0.0, 0.1667, 0.0645], ["Si", 0.1667, 0.5, 0.1033], ["Si", 0.3333, 0.8333, 0.1033], ["Si", 0.1667, 1.0, 0.1033], ["Si", 0.3333, 0.3333, 0.1033], ["Si", 0.5, 0.6667, 0.1033], ["Si", 0.5, 0.1667, 0.1033], ["Si", 0.6667, 0.5, 0.1033], ["Si", 0.8333, 0.8333, 0.1033], ["Si", 0.6667, 1.0, 0.1033], ["Si", 0.8333, 0.3333, 0.1033], ["Si", 0.0, 0.6667, 0.1033], ["Si", 0.0, 0.1667, 0.1033], ["C", 0.1667, 0.6667, 0.1162], ["C", 0.3333, 0.0, 0.1162], ["C", 0.1667, 0.1667, 0.1162], ["C", 0.3333, 0.5, 0.1162], ["C", 0.5, 0.8333, 0.1162], ["C", 0.5, 0.3333, 0.1162], ["C", 0.6667, 0.6667, 0.1162], ["C", 0.8333, 0.0, 0.1162], ["C", 0.6667, 0.1667, 0.1162], ["C", 0.8333, 0.5, 0.1162], ["C", 0.0, 0.8333, 0.1162], ["C", 0.0, 0.3333, 0.1162], ["Si", 0.1667, 0.6667, 0.155], ["Si", 0.3333, 0.0, 0.155], ["Si", 0.1667, 0.1667, 0.155], ["Si", 0.3333, 0.5, 0.155], ["Si", 0.5, 0.8333, 0.155], ["Si", 0.5, 0.3333, 0.155], ["Si", 0.6667, 0.6667, 0.155], ["Si", 0.8333, 0.0, 0.155], ["Si", 0.6667, 0.1667, 0.155], ["Si", 0.8333, 0.5, 0.155], ["Si", 0.0, 0.8333, 0.155], ["Si", 0.0, 0.3333, 0.155], ["C", 1.0, 0.5, 0.1678], ["C", 0.1667, 0.8333, 0.1678], ["C", 0.0, 0.0, 0.1678], ["C", 0.1667, 0.3333, 0.1678], ["C", 0.3333, 0.6667, 0.1678], ["C", 0.3333, 0.1667, 0.1678], ["C", 0.5, 0.5, 0.1678], ["C", 0.6667, 0.8333, 0.1678], ["C", 0.5, 1.0, 0.1678], ["C", 0.6667, 0.3333, 0.1678], ["C", 0.8333, 0.6667, 0.1678], ["C", 0.8333, 0.1667, 0.1678], ["Si", 1.0, 0.5, 0.2066], ["Si", 0.1667, 0.8333, 0.2066], ["Si", 0.0, 0.0, 0.2066], ["Si", 0.1667, 0.3333, 0.2066], ["Si", 0.3333, 0.6667, 0.2066], ["Si", 0.3333, 0.1667, 0.2066], ["Si", 0.5, 0.5, 0.2066], ["Si", 0.6667, 0.8333, 0.2066], ["Si", 0.5, 1.0, 0.2066], ["Si", 0.6667, 0.3333, 0.2066], ["Si", 0.8333, 0.6667, 0.2066], ["Si", 0.8333, 0.1667, 0.2066], ["C", 0.1667, 0.6667, 0.2196], ["C", 0.3333, 0.0, 0.2196], ["C", 0.1667, 0.1667, 0.2196], ["C", 0.3333, 0.5, 0.2196], ["C", 0.5, 0.8333, 0.2196], ["C", 0.5, 0.3333, 0.2196], ["C", 0.6667, 0.6667, 0.2196], ["C", 0.8333, 0.0, 0.2196], ["C", 0.6667, 0.1667, 0.2196], ["C", 0.8333, 0.5, 0.2196], ["C", 0.0, 0.8333, 0.2196], ["C", 0.0, 0.3333, 0.2196], ["H", 0.1667, 0.6667, 0.2415], ["H", 0.3333, 0.0, 0.2415], ["H", 0.1667, 0.1667, 0.2415], ["H", 0.3333, 0.5, 0.2415], ["H", 0.5, 0.8333, 0.2415], ["H", 0.5, 0.3333, 0.2415], ["H", 0.6667, 0.6667, 0.2415], ["H", 0.8333, 0.0, 0.2415], ["H", 0.6667, 0.1667, 0.2415], ["H", 0.8333, 0.5, 0.2415], ["H", 0.0, 0.8333, 0.2415], ["H", 0.0, 0.3333, 0.2415], ["B", 0.9358, 0.596, 0.6085], ["B", 0.7658, 0.6171, 0.9025], ["B", 0.6144, 0.9544, 0.9025], ["O", 0.8839, 0.0713, 0.7382], ["B", 0.7908, 0.375, 0.8145], ["O", 0.8585, 0.6537, 0.5953], ["O", 0.4507, 0.3668, 0.7386], ["O", 0.2471, 0.5168, 0.6825], ["O", 0.5952, 0.9807, 0.7241], ["B", 0.0374, 0.4131, 0.8792], ["O", 0.8533, 0.8206, 0.6707], ["O", 0.5064, 0.6556, 0.8073], ["O", 0.8942, 0.6281, 0.7744], ["O", 0.8996, 0.4304, 0.7961], ["O", 0.4284, 0.4549, 0.6713], ["O", 0.5099, 0.4811, 0.5955], ["O", 0.7125, 0.6421, 0.8425], ["O", 0.4725, 0.0054, 0.5941], ["O", 0.625, 0.3544, 0.7099], ["O", 0.0983, 0.9098, 0.7056], ["O", 0.6715, 0.5713, 0.7532], ["B", 0.0373, 0.016, 0.9384], ["B", 0.0896, 0.6787, 0.6502], ["B", 0.0431, 0.764, 0.6973], ["O", 0.9625, 0.6194, 0.6356], ["B", 0.9742, 0.5683, 0.7838], ["O", 0.0085, 0.9858, 0.5945], ["B", 0.429, 0.0653, 0.7538], ["O", 0.675, 0.529, 0.8], ["O", 0.4199, 0.7507, 0.7728], ["B", 0.9219, 0.3319, 0.9533], ["B", 0.7494, 0.5778, 0.7756], ["O", 0.9373, 0.3276, 0.9264], ["O", 0.5197, 0.9811, 0.9662], ["O", 0.5622, 0.4007, 0.6371], ["O", 0.2891, 0.8714, 0.8143], ["O", 0.156, 0.7606, 0.9187], ["O", 0.8378, 0.179, 0.5968], ["O", 0.5061, 0.4906, 0.9692], ["O", 0.1603, 0.3612, 0.9698], ["O", 0.8921, 0.0105, 0.6485], ["O", 0.3703, 0.7716, 0.6775], ["O", 0.7171, 0.9453, 0.6861], ["O", 0.3811, 0.0399, 0.6352], ["O", 0.0653, 0.5413, 0.8779], ["B", 0.7048, 0.2225, 0.664], ["B", 0.3519, 0.7579, 0.6499], ["O", 0.5549, 0.753, 0.7187], ["O", 0.1168, 0.6346, 0.7804], ["B", 0.6275, 0.1508, 0.7902], ["O", 0.2544, 0.4122, 0.6391], ["O", 0.3443, 0.2337, 0.9649], ["Al", 0.4304, 0.8018, 0.7361], ["O", 0.9747, 0.464, 0.9671], ["B", 0.2933, 0.6506, 0.6944], ["B", 0.7224, 0.9703, 0.7908], ["B", 0.5808, 0.9079, 0.9536], ["O", 0.8935, 0.6692, 0.8906], ["B", 0.7396, 0.5155, 0.952], ["B", 0.3065, 0.4619, 0.665], ["O", 0.6528, 0.8496, 0.9672], ["B", 0.5077, 0.2907, 0.7267], ["O", 0.1474, 0.8618, 0.5951], ["B", 0.7329, 0.3194, 0.7092], ["O", 0.7918, 0.3113, 0.6843], ["O", 0.2721, 0.6734, 0.7205], ["O", 0.7786, 0.4592, 0.8351], ["O", 0.6493, 0.3582, 0.5954], ["B", 0.271, 0.4763, 0.9558], ["B", 0.4437, 0.1318, 0.6569], ["B", 0.2668, 0.8149, 0.8401], ["B", 0.8661, 0.2354, 0.6231], ["O", 0.745, 0.0617, 0.8968], ["O", 0.3531, 0.1493, 0.5948], ["Al", 0.2766, 0.7934, 0.7833], ["O", 0.6534, 0.9126, 0.8151], ["O", 0.0032, 0.3156, 0.6331], ["B", 0.9433, 0.9124, 0.6499], ["B", 0.0693, 0.9177, 0.6083], ["O", 0.0009, 0.0897, 0.9214], ["B", 0.5721, 0.413, 0.6095], ["O", 0.6217, 0.8195, 0.5963], ["O", 0.359, 0.7521, 0.8455], ["O", 0.849, 0.1996, 0.9674], ["O", 0.4367, 0.1423, 0.7315], ["O", 0.217, 0.7046, 0.638], ["B", 0.6547, 0.6753, 0.864], ["B", 0.7233, 0.5428, 0.8265], ["B", 0.5793, 0.7714, 0.8233], ["O", 0.3901, 0.2189, 0.6655], ["B", 0.3951, 0.374, 0.9554], ["O", 0.1586, 0.3321, 0.5958], ["O", 0.36, 0.68, 0.5942], ["B", 0.4016, 0.0644, 0.608], ["O", 0.0037, 0.0065, 0.9662], ["O", 0.7778, 0.2866, 0.7329], ["O", 0.0105, 0.2837, 0.8775], ["O", 0.3314, 0.4244, 0.9367], ["O", 0.5752, 0.7483, 0.8532], ["O", 0.8214, 0.6437, 0.9664], ["B", 0.4861, 0.7653, 0.6085], ["Al", 0.0731, 0.7083, 0.887], ["B", 0.1359, 0.3545, 0.6228], ["O", 0.803, 0.9229, 0.7784], ["O", 0.1711, 0.8075, 0.8582], ["O", 0.3237, 0.6165, 0.9653], ["O", 0.9453, 0.8875, 0.7464], ["O", 0.4752, 0.7924, 0.6351], ["O", 0.5592, 0.1377, 0.6696], ["Al", 0.9194, 0.1778, 0.908], ["O", 0.7149, 0.5239, 0.9248], ["B", 0.4706, 0.7996, 0.8627], ["O", 0.5128, 0.1388, 0.7768], ["B", 0.4556, 0.6479, 0.781], ["B", 0.8815, 0.965, 0.7533], ["B", 0.9894, 0.8376, 0.7253], ["B", 0.1407, 0.8447, 0.9371], ["B", 0.5226, 0.4963, 0.7515], ["O", 0.0854, 0.7096, 0.6771], ["O", 0.4383, 0.5446, 0.7634], ["O", 0.7005, 0.0784, 0.778], ["O", 0.9383, 0.6938, 0.7175], ["B", 0.6269, 0.8847, 0.7081], ["O", 0.7496, 0.2102, 0.6385], ["O", 0.6822, 0.3805, 0.9654], ["O", 0.048, 0.9026, 0.6359], ["B", 0.4595, 0.3611, 0.6579], ["O", 0.3488, 0.9161, 0.7542], ["O", 0.6619, 0.6516, 0.8904], ["O", 0.9847, 0.5164, 0.5945], ["Al", 0.7534, 0.1207, 0.7401], ["O", 0.1676, 0.835, 0.9648], ["O", 0.5625, 0.8861, 0.9266], ["O", 0.6845, 0.2313, 0.8129], ["O", 0.5083, 0.8961, 0.8819], ["B", 0.8062, 0.9227, 0.6703], ["O", 0.1017, 0.9427, 0.9282]]}, "structure_after_r2scan": {"lattice_angstrom": [[9.228, 5.328, 0.0], [-9.228, 5.328, 0.0], [0.0, 0.0, 48.745]], "sites_fractional": [["Si", 0.9972, 0.5003, 0.5615], ["Si", 0.1646, 0.8372, 0.5612], ["Si", 0.0004, 0.997, 0.5618], ["Si", 0.1639, 0.3317, 0.5628], ["Si", 0.3369, 0.6684, 0.5617], ["Si", 0.3362, 0.1637, 0.5613], ["Si", 0.5001, 0.4952, 0.5624], ["Si", 0.6598, 0.8312, 0.5633], ["Si", 0.496, 0.0005, 0.5606], ["Si", 0.6641, 0.3364, 0.5616], ["Si", 0.8371, 0.6636, 0.5622], ["Si", 0.832, 0.1673, 0.5633], ["C", 0.1674, 0.6682, 0.5504], ["C", 0.3306, 0.9981, 0.5475], ["C", 0.1675, 0.1662, 0.5502], ["C", 0.3331, 0.4981, 0.5502], ["C", 0.4997, 0.8356, 0.5483], ["C", 0.4977, 0.3314, 0.5481], ["C", 0.6677, 0.6663, 0.5511], ["C", 0.8316, 0.9986, 0.5512], ["C", 0.6662, 0.1684, 0.5501], ["C", 0.8317, 0.4981, 0.5482], ["C", 0.9972, 0.8312, 0.5482], ["C", 0.9987, 0.3335, 0.5498], ["Si", 0.1671, 0.6673, 0.5108], ["Si", 0.3325, 0.9994, 0.5097], ["Si", 0.1672, 0.1668, 0.5109], ["Si", 0.3333, 0.4992, 0.5109], ["Si", 0.5, 0.8339, 0.5102], ["Si", 0.4994, 0.3328, 0.5101], ["Si", 0.6672, 0.6668, 0.5112], ["Si", 0.8326, 0.9994, 0.5113], ["Si", 0.6669, 0.1674, 0.5108], ["Si", 0.8327, 0.4994, 0.5101], ["Si", 0.9992, 0.8326, 0.5101], ["Si", 0.9995, 0.3333, 0.5108], ["C", 0.1667, 0.5, 0.4977], ["C", 0.3333, 0.8333, 0.4977], ["C", 0.1667, 1.0, 0.4977], ["C", 0.3333, 0.3333, 0.4977], ["C", 0.5, 0.6667, 0.4977], ["C", 0.5, 0.1667, 0.4977], ["C", 0.6667, 0.5, 0.4977], ["C", 0.8333, 0.8333, 0.4977], ["C", 0.6667, 1.0, 0.4977], ["C", 0.8333, 0.3333, 0.4977], ["C", 0.0, 0.6667, 0.4977], ["C", 0.0, 0.1667, 0.4977], ["Si", 0.1667, 0.5, 0.4589], ["Si", 0.3333, 0.8333, 0.4589], ["Si", 0.1667, 1.0, 0.4589], ["Si", 0.3333, 0.3333, 0.4589], ["Si", 0.5, 0.6667, 0.4589], ["Si", 0.5, 0.1667, 0.4589], ["Si", 0.6667, 0.5, 0.4589], ["Si", 0.8333, 0.8333, 0.4589], ["Si", 0.6667, 1.0, 0.4589], ["Si", 0.8333, 0.3333, 0.4589], ["Si", 0.0, 0.6667, 0.4589], ["Si", 0.0, 0.1667, 0.4589], ["C", 0.1667, 0.6667, 0.4459], ["C", 0.3333, 0.0, 0.4459], ["C", 0.1667, 0.1667, 0.4459], ["C", 0.3333, 0.5, 0.4459], ["C", 0.5, 0.8333, 0.4459], ["C", 0.5, 0.3333, 0.4459], ["C", 0.6667, 0.6667, 0.4459], ["C", 0.8333, 0.0, 0.4459], ["C", 0.6667, 0.1667, 0.4459], ["C", 0.8333, 0.5, 0.4459], ["C", 0.0, 0.8333, 0.4459], ["C", 0.0, 0.3333, 0.4459], ["Si", 0.1667, 0.6667, 0.4072], ["Si", 0.3333, 0.0, 0.4072], ["Si", 0.1667, 0.1667, 0.4072], ["Si", 0.3333, 0.5, 0.4072], ["Si", 0.5, 0.8333, 0.4072], ["Si", 0.5, 0.3333, 0.4072], ["Si", 0.6667, 0.6667, 0.4072], ["Si", 0.8333, 0.0, 0.4072], ["Si", 0.6667, 0.1667, 0.4072], ["Si", 0.8333, 0.5, 0.4072], ["Si", 0.0, 0.8333, 0.4072], ["Si", 0.0, 0.3333, 0.4072], ["C", 1.0, 0.5, 0.3944], ["C", 0.1667, 0.8333, 0.3944], ["C", 0.0, 0.0, 0.3944], ["C", 0.1667, 0.3333, 0.3944], ["C", 0.3333, 0.6667, 0.3944], ["C", 0.3333, 0.1667, 0.3944], ["C", 0.5, 0.5, 0.3944], ["C", 0.6667, 0.8333, 0.3944], ["C", 0.5, 1.0, 0.3944], ["C", 0.6667, 0.3333, 0.3944], ["C", 0.8333, 0.6667, 0.3944], ["C", 0.8333, 0.1667, 0.3944], ["Si", 1.0, 0.5, 0.3556], ["Si", 0.1667, 0.8333, 0.3556], ["Si", 0.0, 0.0, 0.3556], ["Si", 0.1667, 0.3333, 0.3556], ["Si", 0.3333, 0.6667, 0.3556], ["Si", 0.3333, 0.1667, 0.3556], ["Si", 0.5, 0.5, 0.3556], ["Si", 0.6667, 0.8333, 0.3556], ["Si", 0.5, 1.0, 0.3556], ["Si", 0.6667, 0.3333, 0.3556], ["Si", 0.8333, 0.6667, 0.3556], ["Si", 0.8333, 0.1667, 0.3556], ["C", 0.1667, 0.6667, 0.3426], ["C", 0.3333, 0.0, 0.3426], ["C", 0.1667, 0.1667, 0.3426], ["C", 0.3333, 0.5, 0.3426], ["C", 0.5, 0.8333, 0.3426], ["C", 0.5, 0.3333, 0.3426], ["C", 0.6667, 0.6667, 0.3426], ["C", 0.8333, 0.0, 0.3426], ["C", 0.6667, 0.1667, 0.3426], ["C", 0.8333, 0.5, 0.3426], ["C", 0.0, 0.8333, 0.3426], ["C", 0.0, 0.3333, 0.3426], ["H", 0.1667, 0.6667, 0.3207], ["H", 0.3333, 0.0, 0.3207], ["H", 0.1667, 0.1667, 0.3207], ["H", 0.3333, 0.5, 0.3207], ["H", 0.5, 0.8333, 0.3207], ["H", 0.5, 0.3333, 0.3207], ["H", 0.6667, 0.6667, 0.3207], ["H", 0.8333, 0.0, 0.3207], ["H", 0.6667, 0.1667, 0.3207], ["H", 0.8333, 0.5, 0.3207], ["H", 0.0, 0.8333, 0.3207], ["H", 0.0, 0.3333, 0.3207], ["Si", 0.997, 0.4954, 0.0009], ["Si", 0.1671, 0.8339, 0.9984], ["Si", 0.0006, 0.9995, 0.9991], ["Si", 0.164, 0.3353, 0.003], ["Si", 0.3305, 0.6567, 0.9992], ["Si", 0.3371, 0.1792, 0.9984], ["Si", 0.505, 0.5006, 0.0024], ["Si", 0.6643, 0.8367, 0.9998], ["Si", 0.5009, 0.9969, 0.9992], ["Si", 0.6705, 0.3392, 0.0003], ["Si", 0.8337, 0.6634, 0.0003], ["Si", 0.837, 0.1723, 0.0005], ["C", 0.1669, 0.6656, 0.0114], ["C", 0.3351, 0.0052, 0.01], ["C", 0.1662, 0.1668, 0.0124], ["C", 0.3359, 0.4984, 0.0144], ["C", 0.4948, 0.8285, 0.0129], ["C", 0.5032, 0.3338, 0.014], ["C", 0.6698, 0.6714, 0.0124], ["C", 0.834, 0.0018, 0.012], ["C", 0.666, 0.1673, 0.0118], ["C", 0.8352, 0.5007, 0.0143], ["C", 0.0003, 0.8325, 0.0121], ["C", 0.9992, 0.3337, 0.0152], ["Si", 0.1668, 0.6664, 0.051], ["Si", 0.3338, 0.0016, 0.0505], ["Si", 0.1667, 0.1663, 0.0514], ["Si", 0.3339, 0.5001, 0.0523], ["Si", 0.4983, 0.8317, 0.0514], ["Si", 0.5002, 0.3325, 0.052], ["Si", 0.6674, 0.668, 0.0515], ["Si", 0.8335, 0.0004, 0.0512], ["Si", 0.6663, 0.1669, 0.0511], ["Si", 0.8338, 0.5, 0.0521], ["Si", 0.9999, 0.8328, 0.0511], ["Si", 0.9994, 0.3332, 0.0526], ["C", 0.1667, 0.5, 0.0645], ["C", 0.3333, 0.8333, 0.0645], ["C", 0.1667, 1.0, 0.0645], ["C", 0.3333, 0.3333, 0.0645], ["C", 0.5, 0.6667, 0.0645], ["C", 0.5, 0.1667, 0.0645], ["C", 0.6667, 0.5, 0.0645], ["C", 0.8333, 0.8333, 0.0645], ["C", 0.6667, 1.0, 0.0645], ["C", 0.8333, 0.3333, 0.0645], ["C", 0.0, 0.6667, 0.0645], ["C", 0.0, 0.1667, 0.0645], ["Si", 0.1667, 0.5, 0.1033], ["Si", 0.3333, 0.8333, 0.1033], ["Si", 0.1667, 1.0, 0.1033], ["Si", 0.3333, 0.3333, 0.1033], ["Si", 0.5, 0.6667, 0.1033], ["Si", 0.5, 0.1667, 0.1033], ["Si", 0.6667, 0.5, 0.1033], ["Si", 0.8333, 0.8333, 0.1033], ["Si", 0.6667, 1.0, 0.1033], ["Si", 0.8333, 0.3333, 0.1033], ["Si", 0.0, 0.6667, 0.1033], ["Si", 0.0, 0.1667, 0.1033], ["C", 0.1667, 0.6667, 0.1162], ["C", 0.3333, 0.0, 0.1162], ["C", 0.1667, 0.1667, 0.1162], ["C", 0.3333, 0.5, 0.1162], ["C", 0.5, 0.8333, 0.1162], ["C", 0.5, 0.3333, 0.1162], ["C", 0.6667, 0.6667, 0.1162], ["C", 0.8333, 0.0, 0.1162], ["C", 0.6667, 0.1667, 0.1162], ["C", 0.8333, 0.5, 0.1162], ["C", 0.0, 0.8333, 0.1162], ["C", 0.0, 0.3333, 0.1162], ["Si", 0.1667, 0.6667, 0.155], ["Si", 0.3333, 0.0, 0.155], ["Si", 0.1667, 0.1667, 0.155], ["Si", 0.3333, 0.5, 0.155], ["Si", 0.5, 0.8333, 0.155], ["Si", 0.5, 0.3333, 0.155], ["Si", 0.6667, 0.6667, 0.155], ["Si", 0.8333, 0.0, 0.155], ["Si", 0.6667, 0.1667, 0.155], ["Si", 0.8333, 0.5, 0.155], ["Si", 0.0, 0.8333, 0.155], ["Si", 0.0, 0.3333, 0.155], ["C", 1.0, 0.5, 0.1678], ["C", 0.1667, 0.8333, 0.1678], ["C", 0.0, 0.0, 0.1678], ["C", 0.1667, 0.3333, 0.1678], ["C", 0.3333, 0.6667, 0.1678], ["C", 0.3333, 0.1667, 0.1678], ["C", 0.5, 0.5, 0.1678], ["C", 0.6667, 0.8333, 0.1678], ["C", 0.5, 1.0, 0.1678], ["C", 0.6667, 0.3333, 0.1678], ["C", 0.8333, 0.6667, 0.1678], ["C", 0.8333, 0.1667, 0.1678], ["Si", 1.0, 0.5, 0.2066], ["Si", 0.1667, 0.8333, 0.2066], ["Si", 0.0, 0.0, 0.2066], ["Si", 0.1667, 0.3333, 0.2066], ["Si", 0.3333, 0.6667, 0.2066], ["Si", 0.3333, 0.1667, 0.2066], ["Si", 0.5, 0.5, 0.2066], ["Si", 0.6667, 0.8333, 0.2066], ["Si", 0.5, 1.0, 0.2066], ["Si", 0.6667, 0.3333, 0.2066], ["Si", 0.8333, 0.6667, 0.2066], ["Si", 0.8333, 0.1667, 0.2066], ["C", 0.1667, 0.6667, 0.2196], ["C", 0.3333, 0.0, 0.2196], ["C", 0.1667, 0.1667, 0.2196], ["C", 0.3333, 0.5, 0.2196], ["C", 0.5, 0.8333, 0.2196], ["C", 0.5, 0.3333, 0.2196], ["C", 0.6667, 0.6667, 0.2196], ["C", 0.8333, 0.0, 0.2196], ["C", 0.6667, 0.1667, 0.2196], ["C", 0.8333, 0.5, 0.2196], ["C", 0.0, 0.8333, 0.2196], ["C", 0.0, 0.3333, 0.2196], ["H", 0.1667, 0.6667, 0.2415], ["H", 0.3333, 0.0, 0.2415], ["H", 0.1667, 0.1667, 0.2415], ["H", 0.3333, 0.5, 0.2415], ["H", 0.5, 0.8333, 0.2415], ["H", 0.5, 0.3333, 0.2415], ["H", 0.6667, 0.6667, 0.2415], ["H", 0.8333, 0.0, 0.2415], ["H", 0.6667, 0.1667, 0.2415], ["H", 0.8333, 0.5, 0.2415], ["H", 0.0, 0.8333, 0.2415], ["H", 0.0, 0.3333, 0.2415], ["B", 0.9408, 0.5947, 0.6086], ["B", 0.8039, 0.583, 0.9025], ["B", 0.6352, 0.9425, 0.9054], ["O", 0.8975, 0.9647, 0.7415], ["B", 0.8115, 0.2949, 0.8188], ["O", 0.8645, 0.6535, 0.5957], ["O", 0.4744, 0.2949, 0.7402], ["O", 0.2281, 0.4789, 0.6804], ["O", 0.6058, 0.8861, 0.7297], ["B", 0.0582, 0.3958, 0.882], ["O", 0.9331, 0.8355, 0.6786], ["O", 0.4805, 0.5576, 0.8108], ["O", 0.8963, 0.5573, 0.7793], ["O", 0.9209, 0.3698, 0.8009], ["O", 0.4304, 0.4478, 0.6698], ["O", 0.5108, 0.4769, 0.5958], ["O", 0.6897, 0.5313, 0.8449], ["O", 0.4752, 0.0036, 0.594], ["O", 0.6718, 0.2885, 0.7185], ["O", 0.1658, 0.8619, 0.7128], ["O", 0.6759, 0.5086, 0.7582], ["B", 0.023, 0.991, 0.9383], ["B", 0.0921, 0.6612, 0.6513], ["B", 0.0712, 0.7222, 0.7021], ["O", 0.9702, 0.6195, 0.6358], ["B", 0.9846, 0.5095, 0.7899], ["O", 0.015, 0.9843, 0.5952], ["B", 0.4645, 0.9978, 0.7587], ["O", 0.6708, 0.4244, 0.8026], ["O", 0.4055, 0.6531, 0.7748], ["B", 0.938, 0.3364, 0.954], ["B", 0.7501, 0.4972, 0.7798], ["O", 0.9709, 0.3347, 0.9276], ["O", 0.5112, 0.9755, 0.9659], ["O", 0.5668, 0.393, 0.6367], ["O", 0.3542, 0.8196, 0.8198], ["O", 0.1772, 0.7585, 0.9205], ["O", 0.8283, 0.167, 0.5963], ["O", 0.5089, 0.487, 0.9691], ["O", 0.1628, 0.3617, 0.97], ["O", 0.857, 0.9296, 0.6485], ["O", 0.3706, 0.7336, 0.6788], ["O", 0.7075, 0.8388, 0.6901], ["O", 0.3943, 0.0465, 0.6353], ["O", 0.1172, 0.5306, 0.8815], ["B", 0.699, 0.1637, 0.6665], ["B", 0.3564, 0.7425, 0.6512], ["O", 0.5273, 0.6507, 0.7207], ["O", 0.1278, 0.5914, 0.7887], ["B", 0.667, 0.0671, 0.7941], ["O", 0.2374, 0.3533, 0.6403], ["O", 0.3453, 0.2306, 0.9651], ["Al", 0.4229, 0.72, 0.7392], ["O", 0.9793, 0.4665, 0.9676], ["B", 0.2841, 0.6094, 0.6941], ["B", 0.7537, 0.8787, 0.7947], ["B", 0.5667, 0.8989, 0.953], ["O", 0.924, 0.6341, 0.8878], ["B", 0.7599, 0.5032, 0.9535], ["B", 0.2955, 0.427, 0.6642], ["O", 0.6483, 0.85, 0.9665], ["B", 0.5427, 0.2224, 0.7315], ["O", 0.1541, 0.8599, 0.5948], ["B", 0.7594, 0.2288, 0.7142], ["O", 0.7944, 0.2079, 0.6881], ["O", 0.2642, 0.6241, 0.7209], ["O", 0.7768, 0.3641, 0.839], ["O", 0.653, 0.3562, 0.5951], ["B", 0.2734, 0.4757, 0.9559], ["B", 0.4542, 0.1252, 0.6583], ["B", 0.3142, 0.7816, 0.8466], ["B", 0.8534, 0.2023, 0.6235], ["O", 0.7356, 0.081, 0.906], ["O", 0.3563, 0.1481, 0.5949], ["Al", 0.2995, 0.7329, 0.7893], ["O", 0.6671, 0.8065, 0.8163], ["O", 0.9899, 0.2708, 0.6342], ["B", 0.9686, 0.898, 0.6523], ["B", 0.0814, 0.9196, 0.6082], ["O", 0.9838, 0.0608, 0.9207], ["B", 0.5748, 0.4088, 0.6091], ["O", 0.6246, 0.821, 0.5964], ["O", 0.3921, 0.7197, 0.8594], ["O", 0.8561, 0.2029, 0.9674], ["O", 0.4706, 0.0748, 0.7367], ["O", 0.2234, 0.7014, 0.6395], ["B", 0.6589, 0.5944, 0.8657], ["B", 0.7142, 0.4393, 0.8296], ["B", 0.5741, 0.6714, 0.8255], ["O", 0.4118, 0.2191, 0.6683], ["B", 0.3972, 0.3709, 0.9557], ["O", 0.1521, 0.3242, 0.5958], ["O", 0.3636, 0.6797, 0.5947], ["B", 0.4077, 0.0657, 0.6078], ["O", 0.0046, 0.9988, 0.9663], ["O", 0.8089, 0.1889, 0.7363], ["O", 0.0055, 0.2609, 0.8787], ["O", 0.3333, 0.4217, 0.9369], ["O", 0.5733, 0.657, 0.855], ["O", 0.8237, 0.6354, 0.9669], ["B", 0.4901, 0.7659, 0.6088], ["Al", 0.1085, 0.6909, 0.8886], ["B", 0.1234, 0.3164, 0.6232], ["O", 0.8544, 0.8498, 0.7852], ["O", 0.2109, 0.7902, 0.8601], ["O", 0.3258, 0.6155, 0.9654], ["O", 0.0414, 0.8658, 0.7563], ["O", 0.4798, 0.7889, 0.6359], ["O", 0.5563, 0.1121, 0.6727], ["Al", 0.9195, 0.1705, 0.9108], ["O", 0.7683, 0.5022, 0.9258], ["B", 0.5227, 0.7542, 0.8679], ["O", 0.5583, 0.068, 0.7807], ["B", 0.4392, 0.5511, 0.7836], ["B", 0.9327, 0.8954, 0.7603], ["B", 0.06, 0.8055, 0.7333], ["B", 0.1415, 0.8325, 0.938], ["B", 0.5289, 0.4196, 0.7545], ["O", 0.0752, 0.6576, 0.679], ["O", 0.431, 0.4497, 0.7665], ["O", 0.7286, 0.9847, 0.7819], ["O", 0.9709, 0.6645, 0.7237], ["B", 0.6192, 0.7829, 0.7121], ["O", 0.7366, 0.1683, 0.6397], ["O", 0.6858, 0.3707, 0.9669], ["O", 0.0772, 0.9125, 0.6363], ["B", 0.468, 0.3553, 0.6578], ["O", 0.3733, 0.85, 0.76], ["O", 0.6896, 0.6037, 0.8919], ["O", 0.9858, 0.5113, 0.595], ["Al", 0.7725, 0.0196, 0.7436], ["O", 0.1703, 0.8344, 0.9656], ["O", 0.5405, 0.8685, 0.9258], ["O", 0.7312, 0.1461, 0.8166], ["O", 0.624, 0.8624, 0.8818], ["B", 0.8186, 0.8629, 0.6744], ["O", 0.0781, 0.9086, 0.9281]]}, "definitions": "The barrier for holes is the channel's valence edge less the insulator's, and that for electrons is the insulator's conduction edge less the channel's. By our own rule, the glass's valence edge passes over one filled level for every 20 anions, which in oxides usually puts it 0.2 to 0.7 eV under the highest, and with nitrogen can put it further. Its conduction edge passes over up to as many empty levels that are spread over fewer than ten atoms.", "run_times": ["r²SCAN and HSE06 on the channel's crystal (8 atoms): 8 s on 16 vCPUs (Intel Xeon).", "melt, quench and vibrations of the glass with PET-MAD, 6 runs (130 atoms): 1,109 to 1,446 s each on 4 vCPUs (Intel Xeon).", "r²SCAN relaxation of the glass in the DFT code, 6 runs (130 atoms): 233 to 2,054 s each on 16 vCPUs (AMD EPYC, Intel Xeon).", "levels of the glass in the DFT code, once with HSE06 and twice with dielectric-dependent PBE0, 6 runs (130 atoms): 219 to 491 s each on 16 vCPUs (AMD EPYC, Intel Xeon).", "melt and quench of the insulator on the channel with PET-MAD, 10 runs (305 atoms): 777 to 4,238 s each on 16 vCPUs (AMD EPYC, Intel Xeon).", "r²SCAN relaxation of the stack in the DFT code, 10 runs (401 atoms): 244 to 392 s each on 16 vCPUs (AMD EPYC, Intel Xeon)."]}